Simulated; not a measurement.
{"formula": "Cu2HgSnSeS3", "space_group": "Cm", "property": "relaxed structure and formation energy", "method": {"name": "r²SCAN", "program": "dft", "known_error": "On compounds other than oxides and halides in our tests, it missed measured formation enthalpies by 0.06 eV per atom and volumes by 1.6% on average. Its competing phases and elements may have used one too. Put on one zero, their energies agreed within 0.13 meV per atom in nine of ten, but about one magnetic run in fifty ended in another state."}, "notes": ["A learned potential took the relaxation's first steps, and DFT finished it. No distortion of lower symmetry was looked for, except any that an order of spins or orbitals brings, so the crystal may be unstable against one.", "The values with spin–orbit coupling rest on a further run, with no atom moved. All the others leave it out.", "The hull is built from a list of measured and predicted phases of these elements, in the same method. Most of those were relaxed by a learned potential and then loosely by DFT, which in a few left the potential's cell as it was.", "In our tests the cohesive energies of 22 transition metals missed by 0.4 eV per atom on average, and a compound carries its elements' errors in proportion.", "A label such as S1 counts that element's sites, in the structure's order.", "Our list of phases has no other structure of this formula, so none was compared.", "r²SCAN puts Cu's and Ag's filled d levels too high, so such a compound's gap is typically 0.6 to 1.1 eV too narrow, and can close."], "caution": "Some of these results are doubtful; see the notes after them.", "structure": {"cell": {"a": 7.993, "b": 7.996, "c": 6.811, "beta": 125.59}, "sites": [["Cu", "4b", 0, 0.2354, 0], ["Hg", "2a", 0.4927, 0, 0.4815], ["Sn", "2a", 0.9855, 0, 0.4834], ["Se", "2a", 0.3779, 0, 0.7762], ["S", "2a", 0.8892, 0, 0.7654], ["S", "4b", 0.351, 0.2607, 0.2053]], "relaxed_in": "r²SCAN", "before_relaxation": {"source": "a calculated one from the Open Quantum Materials Database", "space_group": "Cm", "cell": {"a": 8.052, "b": 8.051, "c": 6.86, "beta": 125.53}, "sites": [["Cu", "4b", 0, 0.2365, 0], ["Hg", "2a", 0.4963, 0, 0.4834], ["Sn", "2a", 0.9849, 0, 0.4826], ["Se", "2a", 0.3788, 0, 0.7764], ["S", "2a", 0.8913, 0, 0.7686], ["S", "4b", 0.3503, 0.26, 0.2038]]}}, "values": {"formation_energy_eV_per_atom": -0.37, "energy_above_hull_meV_per_atom": 26, "cohesive_energy_eV_per_atom": 3.23, "band_gap_eV": 0.0, "states_at_fermi_level_per_eV_per_atom": 0.004, "unenhanced_sommerfeld_coefficient_mJ_per_K2_per_mol_of_atoms": 0.009, "density_g_per_cm3": 5.83, "volume_Å3_per_atom": 22.12, "magnetic_order": "none", "formation_energy_with_spin_orbit_eV_per_atom": -0.372, "band_gap_with_spin_orbit_eV": 0.0, "states_at_fermi_level_with_spin_orbit_per_eV_per_atom": 0.004, "dimensions_of_bonding": 3, "is_polar": true, "nearest_neighbours_Å": {"Cu–S": 2.29, "Cu–Se": 2.45, "Sn–S": 2.45, "Hg–S": 2.58}, "neighbours": {"Cu": "3 S (1 at 2.29 and 2 at 2.30 Å) and 1 Se at 2.45 Å [CuS₃Se tetrahedron, angles 102 to 121°]", "Hg": "3 S (1 at 2.58 and 2 at 2.59 Å) and 1 Se at 2.65 Å [HgS₃Se tetrahedron, angles 104 to 112°]", "Sn": "3 S (1 at 2.45 and 2 at 2.46 Å) and 1 Se at 2.56 Å [SnS₃Se tetrahedron, angles 101 to 114°]", "Se": "2 Cu at 2.45 Å, 1 Sn at 2.56 Å and 1 Hg at 2.65 Å", "S1": "2 Cu at 2.29 Å, 1 Sn at 2.45 Å and 1 Hg at 2.58 Å", "S2": "2 Cu at 2.30 Å, 1 Sn at 2.46 Å and 1 Hg at 2.59 Å"}, "shortest_distances_of_other_pairs_Å": {"Cu–Cu": 3.76, "Cu–Hg": 3.84, "Cu–Sn": 3.85, "Hg–Sn": 3.93}, "lowest_mixture_of_other_formulas": [{"formula": "Cu3SnS4", "space_group": "I-42m", "share_of_atoms": 0.667, "formation_energy_eV_per_atom": -0.435, "structure_is_from": "Alexandria"}, {"formula": "HgSe", "space_group": "P3_221", "share_of_atoms": 0.25, "formation_energy_eV_per_atom": -0.261, "structure_is_from": "the Materials Project"}, {"formula": "SnS", "space_group": "Pnma", "share_of_atoms": 0.083, "formation_energy_eV_per_atom": -0.488, "structure_is_from": "the Materials Project"}], "energy_above_that_mixture_meV_per_atom": 26}, "notes_on_the_results": {"notes": ["The states at the Fermi level are averaged over about 0.1 eV. The mesh of k-points doesn't resolve so few, so they and the Sommerfeld coefficient are only rough.", "Through its 1 Se and 3 S, Cu shares corners with 4 Cu (Cu–S/Se–Cu 111 to 121°), 4 Hg and 4 Sn. Through its 1 Se and 3 S, Hg shares corners with 8 Cu and 4 Sn. Through its 1 Se and 3 S, Sn shares corners with 8 Cu and 4 Hg.", "The formation energy is relative to fcc Cu, solid Hg, grey Sn, trigonal Se and orthorhombic S₈.", "The HgSe in the mixture lies 5 meV per atom below its usual form, which is in space group F-43m (COD 9000047).", "No lower state came from starting with parallel spins.", "Any gap is under 0.05 eV, as the valence and conduction bands touch or nearly do. They are at most 0.04 eV apart.", "With spin–orbit coupling any gap is at most 0.03 eV."]}, "run_times": {"relaxation_and_ground_state": ["The learned potential PET-MAD, first guess at the structure, which DFT may not use (8 atoms): 10 s on 4 vCPUs (AMD EPYC).", "r²SCAN single point, 4 runs (8 atoms): from 17 s (60 k-points, spin-polarised) to 34 s (200 k-points, spin-polarised, light settings) on 4 vCPUs, summing to 1.7 min.", "r²SCAN single point (8 atoms, 576 k-points): 17 s on 16 vCPUs (AMD EPYC).", "r²SCAN relaxation (8 atoms, 245 k-points, 5 steps): 18 s on 16 vCPUs (AMD EPYC).", "r²SCAN single point with band energies, 2 runs (8 atoms, 245 k-points): 24 s (bands at 320 k-points) and 56 s (bands at 1,241 k-points) on 16 vCPUs (AMD EPYC).", "r²SCAN single point with band energies, 2 runs (8 atoms, 245 k-points): 36 s (bands at 20 k-points) and 36 s (bands at 32 k-points) on 4 vCPUs (Intel Xeon).", "r²SCAN single point with density of states (8 atoms, 5×5×5 k-mesh, 10×10×10 k-mesh for the density of states): 17 s on 16 vCPUs (AMD EPYC).", "r²SCAN+SOC single point with density of states (8 atoms, 5×5×5 k-mesh, 10×10×10 k-mesh for the density of states): 2.4 min on 16 vCPUs (Intel Xeon).", "r²SCAN+SOC single point with band energies (8 atoms, 5×5×5 k-mesh, bands at 11 k-points): 19 s on 16 vCPUs (AMD EPYC).", "Together these used 90 vCPU-minutes."]}}